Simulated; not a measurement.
{"series": "Cu between the atoms in MgO, at each charge, as a scatterer of heat", "what_changes": "the charge", "about": "These values are gathered from the members' own records, and the series may have further members that aren't given here. A pair of members is compared in the methods that have both. The methods disagree on it if two put it in opposite orders, each by more than any stated margin, and it's otherwise too close to tell if one is within that margin. Signs are counted likewise. A percentage is null where the mean size is within the margin. Agreement between methods doesn't show that they're right.", "quantities": [{"quantity": "the thermal resistivity that 1e20 defects per cm³ add at 300 K, in m K/kW", "methods_and_checks": ["Each value is from VASP's force constants in that method, our T-matrix for one defect, and phono3py's Boltzmann equation, with our own sum over the three lowest branches. HSE06 and PBEsol take part of their force constants from r²SCAN, so the three aren't independent. Scattering by free carriers is left out, and for dopants that give them the measured added resistivity is typically four times r²SCAN's. For other impurities r²SCAN's is typically off by a factor of 1.6, either way. Both missed our pass mark of 1.5. Defects nearly always lower the conductivity, so the tally of signs says little here."], "members": [{"member": "a charge of +2", "note": "It's rough in HSE06 and PBEsol, for a reason that its own record gives.", "r²SCAN": 17.2, "HSE06": 18.2, "PBEsol": 17.7}, {"member": "a charge of +1", "note": "It's rough in every method, for a reason that its own record gives.", "r²SCAN": 14.6, "HSE06": 15.1, "PBEsol": 15.5}], "agreement": {"all methods": {"on_each_member's_sign": {"agree": 2, "disagree": 0}, "on_each_pair's_order": {"agree": 1, "disagree": 0}}, "HSE06 against r²SCAN": {"on_each_member's_sign": {"agree": 2, "disagree": 0}, "on_each_pair's_order": {"agree": 1, "disagree": 0}, "mean_difference": 0.75, "mean_absolute_difference_as_percent_of_the_mean_size": 4.7, "mean_absolute_difference_in_changes_between_members_as_percent_of_their_mean_size": 19.2}, "PBEsol against r²SCAN": {"on_each_member's_sign": {"agree": 2, "disagree": 0}, "on_each_pair's_order": {"agree": 1, "disagree": 0}, "mean_difference": 0.7, "mean_absolute_difference_as_percent_of_the_mean_size": 4.4, "mean_absolute_difference_in_changes_between_members_as_percent_of_their_mean_size": 15.4}}}, {"quantity": "the fall in the conductivity, as a mean over directions, at 300 K with 1e20 defects per cm³, in per cent", "methods_and_checks": ["Each value is from VASP's force constants in that method, our T-matrix for one defect, and phono3py's Boltzmann equation, with our own sum over the three lowest branches. HSE06 and PBEsol take part of their force constants from r²SCAN, so the three aren't independent. Scattering by free carriers is left out, and for dopants that give them the measured added resistivity is typically four times r²SCAN's. For other impurities r²SCAN's is typically off by a factor of 1.6, either way. Both missed our pass mark of 1.5. Defects nearly always lower the conductivity, so the tally of signs says little here."], "members": [{"member": "a charge of +2", "note": "It's rough in HSE06 and PBEsol, for a reason that its own record gives.", "r²SCAN": 46.3, "HSE06": 48.3, "PBEsol": 47.3}, {"member": "a charge of +1", "note": "It's rough in every method, for a reason that its own record gives.", "r²SCAN": 42.3, "HSE06": 43.5, "PBEsol": 43.9}], "agreement": {"margin": 1.0, "all methods": {"on_each_member's_sign": {"agree": 2, "disagree": 0}, "on_each_pair's_order": {"agree": 1, "disagree": 0}}, "HSE06 against r²SCAN": {"on_each_member's_sign": {"agree": 2, "disagree": 0}, "on_each_pair's_order": {"agree": 1, "disagree": 0}, "mean_difference": 1.6, "mean_absolute_difference_as_percent_of_the_mean_size": 3.6, "mean_absolute_difference_in_changes_between_members_as_percent_of_their_mean_size": 20.0}, "PBEsol against r²SCAN": {"on_each_member's_sign": {"agree": 2, "disagree": 0}, "on_each_pair's_order": {"agree": 1, "disagree": 0}, "mean_difference": 1.3, "mean_absolute_difference_as_percent_of_the_mean_size": 2.9, "mean_absolute_difference_in_changes_between_members_as_percent_of_their_mean_size": 15.0}}}]}